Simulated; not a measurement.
{"formula": "Sr2Au6Si", "space_group": "Fm-3m", "property": "optical response and colour of a metal", "method": {"name": "r²SCAN", "program": "dft", "known_error": "In our tests on 21 metals, its reflectance near 633 nm missed the measured one by 4 percentage points in the median, but by 19 to 28 in copper, TiN and AuAl₂, and in an earlier test by 38 in VN."}, "notes": ["The spectrum is that of independent particles, without local fields or spin–orbit coupling. The free electrons' damping isn't calculated, but taken as 0.1 eV. The transitions between bands are smeared by 0.1 eV, and their lifetimes, which would smooth peaks and dips, are left out.", "A reflectance is a flat surface's at normal incidence, and the colour is that of its mirror reflection in daylight. They and ε are means over polarisations. The film is free-standing and has that mean ε, and the sunlight is AM1.5G. The sphere is far smaller than the wavelength, and a value for a range is a mean over photon energy. The dip is the lowest clear local minimum from 390 to 750 nm, and its place is only rough.", "r²SCAN puts the filled d bands of Au too high, so any transitions from them begin too low, in a true metal by some tenths of an eV.", "The lowest plasmon is taken as the first energy at which ε₁ rises through zero with an ε₂ under 2, or under 5 if that zero is sharp. The strongest peak of energy loss can lie far higher. Over 8 eV ε₁ often grazes zero, so the plasmon can be many eV wide, and another zero could have counted. Its energy hasn't been tested against measurement."], "structure": {"cell": {"a": 9.204}, "sites": [["Sr", "8c", 0.25, 0.25, 0.25], ["Au", "24e", 0.2725, 0, 0], ["Si", "4a", 0, 0, 0]], "relaxed_in": "r²SCAN", "starting_structure": "a calculated one from the Alexandria database"}, "values": {"unscreened_plasma_energy_of_free_electrons_eV": 5.96, "lowest_plasmon_eV": 11.31, "interband_onset_eV": null, "reflectance_percent": {"450 nm": 67, "550 nm": 59, "633 nm": 50, "650 nm": 47}, "permittivity_at_633_nm": {"ε1": -0.78, "ε2": 15}, "dip_in_reflectance": {"wavelength_nm": 650, "reflectance_percent": 47}, "interband_ε2": {"0.5 eV": 55, "0.75 eV": 34, "1 eV": 33, "1.25 eV": 21, "1.5 eV": 11, "2 eV": 16, "3 eV": 6.1, "5 eV": 4.1}, "plasmonic_quality_−ε1/ε2_at_633_nm": 0.05, "colour_CIELAB": {"L*": 81, "a*": -1, "b*": -6, "C*": 6}, "sunlight_absorbed_by_an_opaque_piece_percent": 29, "daylight_through_a_10_nm_film_percent": 28, "absorption_of_a_small_sphere_in_water_um2_per_um3": {"400 to 700 nm": 22, "700 to 1350 nm": 4.6}, "mean_interband_ε2_from_800_to_2500_nm": 28}, "ground_state": {"method": "r²SCAN", "program": "dft", "energy_above_hull_meV_per_atom": 67, "magnetic_order": "none"}, "notes_on_the_results": {"notes": ["The mean ε₁ first rises through zero at 5.27 eV, but with an ε₂ of 3.9 that is too damped to count as a plasmon. With such a loss a zero counts only if its width is under a fifth of its energy, and this one's width is more than that energy. The lowest zero that is sharp, or has little loss, is the plasmon at 11.31 eV.", "Up to 8 eV, the mean ε₂ of the transitions between bands has local peaks of 16 at 2.1 eV and 4.4 at 6.2 eV. It is already over 1 at 0.3 eV, the lowest energy that is looked at, so no onset is given. A clear window, in which it stays under 1 just above the plasmon, is looked for only where the plasmon lies under 5 eV.", "Between 0.5 and 5 eV, a small sphere of it in water absorbs with its most prominent peak at 3.44 eV, where its cross-section for each volume is 87 μm² per μm³ and ε is −3.3 + 4.2i. The sphere's plasmon needs ε₁ near −3.5 and a small ε₂."]}, "run_times": {"this_property": ["r²SCAN single point with independent-particle optics (9 atoms, 7×7×7 k-mesh, 136 bands, k·p interpolation between the k-points): 54 s on 4 vCPUs (AMD EPYC)."]}}